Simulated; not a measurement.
{"formula": "Ti3Nb2B6", "space_group": "Cmmm", "property": "electric field gradients and quadrupole couplings", "method": {"name": "r²SCAN", "program": "dft", "known_error": "In our tests on 74 crystals, 83 quadrupole couplings of various elements lay typically 10% from the measured ones, and within 25% four times in five, though small ones can be far off."}, "notes": ["The gradients are for atoms at rest. Vzz is the tensor's principal value of largest size. A coupling is the size of eQVzz/h, for the isotope's tabulated quadrupole moment Q (Stone, IAEA, INDC(NDS)-0833, 2021). A site's number counts its element's sites in the structure's order."], "caution": "Some of these results are doubtful; see the notes after them.", "values": {"sites": {"Ti1": {"Vzz_1e21_V_per_m2": 2.29, "asymmetry": 0.63, "isotope": "49Ti", "quadrupole_coupling_size_MHz": 13.7, "highest_NQR_line_MHz": 2.81}, "Ti2": {"Vzz_1e21_V_per_m2": -1.28, "asymmetry": 0.82, "isotope": "49Ti", "quadrupole_coupling_size_MHz": 7.66, "highest_NQR_line_MHz": 1.52}, "Nb": {"Vzz_1e21_V_per_m2": -3.9, "asymmetry": 0.79, "isotope": "93Nb", "quadrupole_coupling_size_MHz": 30.2, "highest_NQR_line_MHz": 4.77}, "B1": {"Vzz_1e21_V_per_m2": -0.23, "asymmetry": 0.02, "Vzz_axis": "along c", "isotope": "11B", "quadrupole_coupling_size_MHz": 0.226, "highest_NQR_line_MHz": 0.113}, "B2": {"Vzz_1e21_V_per_m2": -0.1, "asymmetry": 0.68, "Vzz_axis": "along a", "isotope": "11B", "quadrupole_coupling_size_MHz": 0.096, "highest_NQR_line_MHz": 0.052}, "B3": {"Vzz_1e21_V_per_m2": -0.26, "asymmetry": 0.67, "Vzz_axis": "along b (towards a neighbouring B)", "isotope": "11B", "quadrupole_coupling_size_MHz": 0.255, "highest_NQR_line_MHz": 0.136}}}, "structure": {"cell": {"a": 3.073, "b": 22.567, "c": 3.275}, "sites": [["Ti", "2a", 0, 0, 0], ["Ti", "4i", 0, 0.3875, 0], ["Nb", "4j", 0, 0.1926, 0.5], ["B", "4i", 0, 0.272, 0], ["B", "4j", 0, 0.0797, 0.5], ["B", "4j", 0, 0.4611, 0.5]], "relaxed_in": "r²SCAN", "starting_structure": "a calculated one from the Open Quantum Materials Database"}, "ground_state": {"method": "r²SCAN", "program": "dft", "energy_above_hull_meV_per_atom": 0, "magnetic_order": "none"}, "notes_on_the_results": {"notes": ["By Löwdin's projections, B1's p orbital along the axis of Vzz holds 0.92 electrons, and the two across it 0.87 each on average; B2's p orbital along the axis of Vzz holds 0.86 electrons, and the two across it 0.94 each on average; B3's p orbital along the axis of Vzz holds 0.88 electrons, and the two across it 0.90 each on average. These counts move charge from anions to cations, so they compare only between sites with like neighbours, and to about 0.03 electron. In our tests an imbalance of under 0.2 electron followed the gradient poorly.", "At Ti1, Ti2 and Nb, a coarser mesh of k-points may change the gradient by up to a quarter, or by 0.04 × 10²¹ V/m² where it is small.", "Where the asymmetry is near 1, Vzz's sign and axis say little."]}, "run_times": {"this_property": ["r²SCAN single point with electric field gradients, 2 runs (11 atoms): 9 s (960 k-points) and 14 s (2,375 k-points) on 16 vCPUs (AMD EPYC).", "r²SCAN single point (11 atoms, 960 k-points): 9 s on 16 vCPUs (AMD EPYC).", "Together these used 8.5 vCPU-minutes."]}}